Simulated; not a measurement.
{"formula": "K4CePu3O12", "space_group": "C2/m", "property": "magnetic ground state among collinear orders", "method": {"name": "r²SCAN+U (U = 1 eV on Ce and 1 eV on Pu)", "program": "dft", "known_error": "Our tests don't give its error for the magnetic order of a compound of Np or Pu, and it can choose the wrong order, or give one to a crystal that really has none."}, "notes": ["The moments are spins alone, and a site's is that within a sphere whose radius is about 0.4 of its atom's shortest bond.", "A label such as Pu2 counts that element's sites, in the structure's order.", "The values with spin–orbit coupling rest on a further run, with no atom moved and the spins started along c. All the others leave it out. A small change in an actinide's spin doesn't show that the coupling matters little.", "The moments on plutonium are the spins alone, without the orbital moment, which opposes the spin and is usually as large or larger. The real moments on plutonium, and their order, may be quite different, or they may vanish.", "In our tests on UO₂, CeO₂ and CeF₃, the gap in r²SCAN+U was about 1 to 3 eV too narrow (against the measured gaps in Chen and Kaltsoyannis, J. Phys. Chem. C 126, 11426, 2022; Lukens et al., Chemical Science, 2023; and Itoh et al., Journal of Luminescence, 2009).", "With spin–orbit coupling a gap in r²SCAN+U is usually too narrow, so it needn't be nearer the real one than the gap without.", "With a U, an order of the f orbitals can distort a crystal far more than it really does."], "caution": "Some of these results are doubtful; see the notes after them.", "structure": {"cell": {"a": 8.566, "b": 12.105, "c": 7.411, "beta": 125.16}, "sites": [["K", "2a", 0, 0, 0], ["K", "2b", 0, 0.5, 0], ["K", "4f", 0.25, 0.25, 0.5], ["Ce", "2c", 0, 0, 0.5], ["Pu", "2d", 0, 0.5, 0.5], ["Pu", "4e", 0.25, 0.25, 0], ["O", "4g", 0, 0.2474, 0], ["O", "4i", 0.266, 0, 0.4916], ["O", "8j", 0.1211, 0.377, 0.7469], ["O", "8j", 0.1307, 0.1279, 0.7555]], "relaxed_in": "r²SCAN+U (U = 1 eV on Ce and 1 eV on Pu)", "starting_structure": "a calculated one from the Alexandria database"}, "values": {"magnetic_order": "antiferromagnetic", "kind_of_order_is_decided_in_this_method": true, "net_moment_μB_per_formula_unit": 0.0, "site_moments_μB": {"Pu2": [2.74, -2.74], "Pu1": [2.03, -2.03], "O4": [0.04, -0.04], "O2": [0.11, -0.11]}, "with_spin_orbit": {"sizes_of_spin_moments_μB": {"Pu": {"from": 1.83, "to": 2.55}}}, "without_it_on_the_same_k_points": {"sizes_of_spin_moments_μB": {"Pu": {"from": 2.03, "to": 2.74}}}, "list_of_orders": [{"order": "the ground state's order (spins opposed in all of the Pu2–Pu2 pairs at 4.28 Å, all of the Pu1–Pu2 pairs at 4.28 Å and none of the Pu2–Pu2 pairs at 6.06 Å)", "energy_meV_per_magnetic_atom": -14.6}, {"order": "spins opposed in all of the Pu2–Pu2 pairs at 4.28 Å, half of the Pu1–Pu2 pairs at 4.28 Å and half of the Pu2–Pu2 pairs at 6.06 Å", "energy_meV_per_magnetic_atom": -10.5}, {"order": "spins opposed in all of the Pu2–Pu2 pairs at 4.28 Å, half of the Pu1–Pu2 pairs at 4.28 Å and all of the Pu2–Pu2 pairs at 6.06 Å", "energy_meV_per_magnetic_atom": -10.1}, {"order": "parallel spins", "energy_meV_per_magnetic_atom": 0}]}, "ground_state": {"method": "r²SCAN+U", "program": "dft", "energy_above_hull_meV_per_atom": 47}, "notes_on_the_results": {"notes": ["By their coarse meshes of k-points, the list's energies can be several meV off.", "The crystal's relaxation began in space group Im-3m with 20 atoms in the primitive cell, and didn't keep that symmetry.", "Spins are opposed in all of the Pu1–Pu2 pairs at 4.28 Å and in all of the Pu2–Pu2 pairs at 4.28 Å. The pairs that O bridges at over 140° are Pu–O–Pu at 4.28 Å (178 to 179°), all opposed.", "This is the lowest state found from 11 collinear starts. The list's distances and energies, per Pu, are from rougher runs with fewer k-points, on the structure relaxed from parallel spins. With the two compared states relaxed and with the full k-points, this state lies 17.2 meV per Pu below parallel spins. The list leaves out further states, from −6.6 up.", "The electrons with a U may settle in several states, and this is the lowest that a search found in this cell. The orbitals with a U have less symmetry than the starting structure, and the atoms were free to follow. A run that starts from free atoms' orbitals, with high parallel spins, ends instead in a metal. That lies 44 meV per atom above the lowest state that a search of the orbitals finds, with both on a starting guess that a learned potential had relaxed and DFT hadn't.", "The ground state's band edges weren't searched for again with spin–orbit coupling, so its gap with that may be too wide."]}}